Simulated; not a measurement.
{"formula": "C16H13N3O3", "space_group": "R3", "property": "effective masses", "method": {"name": "r²SCAN+rVV10 without spin–orbit coupling or phonons, as the bare bands' conductivity masses, averaged over each edge's carriers at 300 K", "program": "The DFT code and BoltzTraP2 26.3.1"}, "notes": ["A carrier's mass is the harmonic mean over directions.", "The distance to the next band is the least at one k-point, among the states within 0.1 eV of the edge.", "A density-of-states mass gives the effective density of states at 300 K, and can lie under the conductivity mass where a band isn't parabolic.", "Coordinates of k are in the reciprocal axes of the conventional cell.", "The remaining notes are on the crystal's structure and ground state.", "In a crystal of molecules, the gap in r²SCAN+rVV10 was typically 35 to 45% narrower than by G₀W₀ in our tests."], "structure": {"cell": {"a": 15.307, "c": 5.016}, "sites": [["C", "3a", 0, 0, 0], ["C", "9b", 0.0026, 0.8704, 0.7122], ["C", "9b", 0.0287, 0.542, 0.4613], ["C", "9b", 0.0417, 0.8104, 0.6483], ["C", "9b", 0.0493, 0.1744, 0.0728], ["C", "9b", 0.0558, 0.5018, 0.6668], ["H", "3a", 0, 0, 0.2168], ["H", "9b", -0.0001, 0.4378, 0.7792], ["H", "9b", 0.0094, 0.7579, 0.4845], ["H", "9b", 0.1323, 0.0724, 0.604], ["H", "9b", 0.158, 0.7741, 0.7448], ["O", "9b", 0.156, 0.0141, 0.2535], ["N", "9b", 0.0425, 0.9379, 0.9162]], "relaxed_in": "r²SCAN+rVV10", "starting_structure": "a measured one from the Crystallography Open Database"}, "values": {"electron_mass_mₑ": 3.2, "electron_masses_by_direction_mₑ": {"in the ab plane": 5.2, "along c": 1.9}, "electron_density_of_states_mass_mₑ": 4.7, "effective_density_of_conduction_states_at_300_K_per_cm3": 2.5e+20, "conduction_bottom_at": "near k = (0.04, 0.96, 0.02)", "distance_to_the_next_conduction_band_eV": 0.18, "hole_mass_mₑ": 11, "hole_masses_by_direction_mₑ": {"in the ab plane": 17, "along c": 6.6}, "hole_density_of_states_mass_mₑ": 9.6, "effective_density_of_valence_states_at_300_K_per_cm3": 7.5e+20, "valence_top_at": "near k = (0.95, 0.02, 0.1)", "distance_to_the_next_valence_band_eV": 0.01}, "ground_state": {"method": "r²SCAN+rVV10", "program": "dft", "energy_above_hull_meV_per_atom": 235, "magnetic_order": "none"}, "notes_on_the_results": {"on_the_method": {"known_error": "We have no test on crystals of molecules or on bands as narrow as its electrons' and holes', whose masses depend strongly on the functional, and whose real carriers often hop as small polarons."}}, "run_times": {"this_property": ["r²SCAN+rVV10 single point with band energies, 5 runs (35 atoms, 32 k-points): from 8 s (bands at 37 k-points) to 31 s (bands at 320 k-points) on 16 vCPUs, summing to 1.7 min.", "r²SCAN+rVV10 single point with band energies (35 atoms, 32 k-points, bands at 2 k-points): 7 s on 4 vCPUs (AMD EPYC).", "BoltzTraP2, band interpolation and Boltzmann transport (35 atoms, 6 bands, 186 irreducible k-points): 5 s on 4 vCPUs (AMD EPYC).", "Together these used 27 vCPU-minutes."]}}